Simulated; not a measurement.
{"about": "The threshold displacement energy is the least kinetic energy that one atom of a crystal has to be given for a defect to be left behind. It decides which ions and electrons damage the crystal in plasma etching, ion implantation and electron microscopy, and it depends strongly on the direction of the kick.", "case": "Sb, bonded to 6 Te, in Sb2Te3 (tetradymite structure), kicked in one direction (random direction 4, along [−0.38 −0.62 1 0.15], 31° from pointing at a bonded neighbour)", "series": ["Displacing Sb, bonded to 6 Te, in Sb2Te3 (tetradymite structure), as the kick's direction (indexed in hexagonal axes) changes", "Displacing an atom A, bonded to 6 X, in crystals A2X3 of the tetradymite structure, with the kick's direction fixed (random direction 4, along [−0.38 −0.62 1 0.15], 31° from pointing at a bonded neighbour), as the crystal changes"], "method": "Born–Oppenheimer molecular dynamics in r²SCAN, in VASP (plane waves to 300 eV, the PAW files Sb, Te, one mean-value k-point, no spin, and Gaussian smearing of 0.1 eV), in a cell of 140 atoms at the lattice constants of r²SCAN+rVV10. One atom of the relaxed crystal is given the kick, and our own velocity Verlet integrator moves the atoms on VASP's forces. Friction on the half of the atoms that lie farthest from the kick stands in for the rest of the crystal. A trajectory ends once every atom is back on a site of its own element, though not necessarily its first one, or once the damage has stopped changing. What is left is then relaxed, and counts as damage if an atom is still out of place and the cell lies over 0.5 eV above the perfect one. The kick is raised in strides of 20%, or more while no atom gets far, and the first stride that leaves damage is halved. Where an atom first went over 1.8 bonds and came back, at under two thirds of the threshold, the kicks 9.5% on either side are tried too. This is the bulk crystal, in which the next layer stops an atom that would leave a monolayer.", "limits": "The nuclei are classical and start at rest, with no thermal or zero-point motion, which would blur the threshold. The electrons stay in their lowest state without spin, so excited states and doping play no part. The cell as a whole is neutral, though a vacancy and an interstitial in it can take opposite charges. Damage counts as lasting if it's still there at the end, however small the barrier to its healing, so much of it may not survive at room temperature. A stronger kick doesn't always leave more damage, and a narrow window of damage can be missed between the kicks that were tried, or below them.", "tests_of_the_method": "The cell's size, the friction and the rules for ending a trajectory were tested without DFT, on 180 thresholds in eight classical models of Si, diamond, SiC, GaN, CdTe, quartz and MgO, against longer runs in cells of about 4,000 atoms with no friction, and with the damage relaxed in both. Of the thresholds for any damage, 60% were the same and 86% within 20%, but 8% differed by over a factor of 1.5, and those for a vacancy and an interstitial did about as well. In the same models a search in steps of 9.5% found a lower window of damage in a tenth of the cases, a median 30% lower. The PAW files' errors at short range are from two free atoms' energy in r²SCAN, in VASP at 400 eV, less that with all electrons, in PySCF. Of 24 relaxed vacancy–interstitial pairs that were drawn at random (in Al2O3, AlN, GaAs, Ge, MgO, Si3N4, SiC, SiGe, SiO2), and run for 0.5 ps at about 250 K, 24 lasted. ", "lab_check": "In crystals of this sort these thresholds haven't been checked against measurements. In oxides, the same method's least thresholds for O came out 60% and 72% under two measured ones.", "crystal_in_r²SCAN": {"name": "Sb2Te3 (tetradymite structure)", "axes_in_which_directions_are_indexed_Å": {"a": [4.286, 0.0, 0.0], "b": [-2.143, 3.712, 0.0], "c": [0.0, 0.0, 31.085]}, "volume_per_atom_Å³": 32.96, "masses_Da": {"Sb": 121.76, "Te": 127.6}, "shortest_distance_between_the_supercell's_images_Å": 17.2, "the_struck_atom's_bonds_Å": {"Te": [3.0, 3.0, 3.01, 3.17, 3.17, 3.18]}, "note": "The cell, and so its axes and volume, are r²SCAN+rVV10's.", "the_struck_atom's_Bader_charge": 0.59, "mean_Bader_charges": {"Sb": 0.59, "Te": -0.39}}, "direction": {"name": "random direction 4, along [−0.38 −0.62 1 0.15], 31° from pointing at a bonded neighbour", "unit_vector": [-0.308, -0.749, 0.587], "atoms_near_its_line": [{"element": "Te", "ahead_Å": 1.26, "aside_Å": 2.73}, {"element": "Te", "ahead_Å": 2.58, "aside_Å": 1.52}, {"element": "Sb", "ahead_Å": 3.43, "aside_Å": 2.56}, {"element": "Te", "ahead_Å": 4.61, "aside_Å": 2.64}, {"element": "Te", "ahead_Å": 4.7, "aside_Å": 2.3}]}, "threshold_displacement_energy_in_r²SCAN": {"for_any_lasting_damage": {"eV": 7.24, "between_eV": [6.91, 7.57]}, "for_a_vacancy_and_an_interstitial": {"eV": 7.24, "between_eV": [6.91, 7.57]}, "about": "Each is the middle of the two kicks that it lies between. The second needs an empty site: one that is left over when as many sites as possible are each given an atom of their own, within 0.8 of their shortest bond, or 0.65 for an atom of another element that has a nearer site. The second is usually sought up to three times the first, or 153 eV. The first also counts switched bonds and swapped atoms, if they cost over 0.5 eV. Either counts damage among any of the crystal's elements, and not only the struck one."}, "kicks_tried_in_r²SCAN": [{"kick_eV": 6.91, "outcome": "no damage: the crystal healed as it was relaxed", "farthest_move_of_the_struck_atom_Å": 2.28, "most_kinetic_energy_of_another_atom_eV": 3.1, "fs": 505, "steps": 77, "drift_in_energy_as_percent_of_the_kick": 0.3}, {"kick_eV": 7.57, "outcome": "damage (empty sites: 1 Sb; atoms between sites or sharing one: 1 Sb)", "farthest_move_of_the_struck_atom_Å": 2.87, "most_kinetic_energy_of_another_atom_eV": 3.4, "stored_energy_eV": 1.1, "fs": 1331, "steps": 188, "drift_in_energy_as_percent_of_the_kick": 0.4}, {"kick_eV": 8.29, "outcome": "damage (empty sites: 1 Sb; atoms between sites or sharing one: 1 Sb)", "farthest_move_of_the_struck_atom_Å": 3.13, "most_kinetic_energy_of_another_atom_eV": 3.7, "stored_energy_eV": 1.11, "fs": 1542, "steps": 217, "drift_in_energy_as_percent_of_the_kick": -0.1}], "course_of_the_weakest_damaging_kick_in_r²SCAN": {"kick_eV": 7.57, "columns": ["fs", "the struck atom's distance from its site, Å", "its kinetic energy, eV", "the cell's potential energy, eV"], "rows": [[8.04, 0.28, 7.38, 0.19], [11.33, 0.39, 7.17, 0.39], [18.08, 0.61, 6.45, 1.09], [25.28, 0.83, 5.21, 2.17], [38.17, 1.15, 2.82, 3.38], [55.1, 1.42, 1.53, 2.52], [80.4, 1.7, 0.74, 2.93], [116.24, 2.01, 0.42, 4.88], [176.24, 2.41, 0.23, 5.56], [258.74, 2.7, 0.27, 5.11], [386.24, 2.79, 0.25, 3.92], [573.74, 2.82, 0.12, 3.87], [866.24, 2.64, 0.01, 2.65], [1293.74, 2.62, 0.24, 2.46]], "highest_potential_energy": {"eV": 5.7, "as_percent_of_the_kick": 75, "fs": 191.2, "the_struck_atom's_distance_from_its_site_Å": 2.49}, "most_kinetic_energy_of_another_atom": {"element": "Te", "eV": 3.38, "fs": 65.3}, "closest_approaches_Å": {"Sb–Sb": 3.18, "Sb–Te": 2.28, "Te–Te": 2.42}, "error_of_the_PAW_files_for_two_free_atoms_that_close_as_percent_of_the_kick": {"Sb–Te": 0.1}}, "what_it_leaves_in_r²SCAN": {"kick_eV": 7.57, "the_struck_atom_ends": "between sites, 2.6 Å from its start", "empty_sites": [{"element": "Sb", "from_the_struck_atom's_site_Å": 0.0}], "atoms_out_of_place": 1, "those_atoms": [{"atom": "the struck Sb (number 0)", "moved_Å": 2.58, "nearest_site": "Sb", "from_that_site_Å": 2.58, "from_the_nearest_empty_site_or_its_periodic_image_Å": 2.58, "neighbours_Å": [["Te", 2.88], ["Te", 2.89], ["Te", 2.89], ["Te", 3.29], ["Te", 3.3], ["Te", 3.32]]}], "atoms_that_took_a_like_atom's_site": 0, "stored_energy_eV": 1.1, "stored_as_percent_of_the_kick": 15}, "energies_by_method": {"about": "Single points in VASP, without spin, on the r²SCAN structures from the kick of 7.57 eV, each less the perfect cell's energy in the same method. They show how far the methods agree on the energies behind the threshold, and aren't thresholds themselves.", "potential_energy_of_its_highest_frame": {"r²SCAN": {"eV": 5.7}, "PBEsol": {"eV": 5.08, "percent_over_r²SCAN": -10.8}, "RPBE": {"eV": 5.53, "percent_over_r²SCAN": -2.9}, "HSE06": {"eV": 5.25, "percent_over_r²SCAN": -7.9}, "with_other_settings": {"r²SCAN on four k-points": {"eV": 5.57, "percent_over_r²SCAN": -2.2}}, "the_methods_agree_on_its_sign": true}, "energy_stored_in_the_relaxed_damage": {"r²SCAN": {"eV": 1.1}, "PBEsol": {"eV": 0.99, "percent_over_r²SCAN": -10.3}, "RPBE": {"eV": 1.13, "percent_over_r²SCAN": 2.0}, "HSE06": {"eV": 0.97, "percent_over_r²SCAN": -12.3}, "with_other_settings": {"r²SCAN on four k-points": {"eV": 1.1, "percent_over_r²SCAN": -0.5}}, "the_methods_agree_on_its_sign": true}, "spin": "In r²SCAN, a start from parallel moments on the atoms around the damage finds no lower state with spin."}, "projectiles_from_r²SCAN's_threshold_for_any_damage": {"about": "The least energy with which each could hand a free atom of this element 7.24 eV, in one head-on collision. These aren't a real ion's thresholds: it loses energy on its way in and pushes on several atoms at once, but in a compound can hand on more by way of another element's atom.", "ions_eV": {"H": 222.0, "He": 58.7, "B": 24.2, "F": 15.5, "Ar": 9.73, "As": 7.68, "Xe": 7.25}, "electron_keV": 309.0}, "doubts": ["Some of these results are doubtful; see the notes after them."], "structures": {"about": "Lengths are in Å, positions are Cartesian, and atoms are counted from 0.", "primitive_cell": {"symbols": ["Sb", "Sb", "Te", "Te", "Te"], "cell": [[2.1429, 1.2372, 10.3616], [-2.1429, 1.2372, 10.3616], [0.0, -2.4744, 10.3616]], "positions": [[0.0, 0.0, 12.3389], [0.0, 0.0, 18.7458], [0.0, 0.0, 0.0], [0.0, 0.0, 6.6796], [0.0, 0.0, 24.4051]]}, "struck_atom_of_the_primitive_cell": 0, "supercell_in_primitive_vectors": [[-4, 1, 2], [0, 3, -4], [0, -4, 3]], "struck_atom_of_the_supercell": {"number": 0, "starts_at": [-2.148, -13.607, -8.38]}, "supercell_after_the_kick_of_7.57_eV": {"symbols": ["Sb", "Sb", "Te", "Te", "Te", "Sb", "Sb", "Te", "Te", "Te", "Sb", "Sb", "Te", "Te", "Te", "Sb", "Sb", "Te", "Te", "Te", "Sb", "Sb", "Te", "Te", "Te", "Sb", "Sb", "Te", "Te", "Te", "Sb", "Sb", "Te", "Te", "Te", "Sb", "Sb", "Te", "Te", "Te", "Sb", "Sb", "Te", "Te", "Te", "Sb", "Sb", "Te", "Te", "Te", "Sb", "Sb", "Te", "Te", "Te", "Sb", "Sb", "Te", "Te", "Te", "Sb", "Sb", "Te", "Te", "Te", "Sb", "Sb", "Te", "Te", "Te", "Sb", "Sb", "Te", "Te", "Te", "Sb", "Sb", "Te", "Te", "Te", "Sb", "Sb", "Te", "Te", "Te", "Sb", "Sb", "Te", "Te", "Te", "Sb", "Sb", "Te", "Te", "Te", "Sb", "Sb", "Te", "Te", "Te", "Sb", "Sb", "Te", "Te", "Te", "Sb", "Sb", "Te", "Te", "Te", "Sb", "Sb", "Te", "Te", "Te", "Sb", "Sb", "Te", "Te", "Te", "Sb", "Sb", "Te", "Te", "Te", "Sb", "Sb", "Te", "Te", "Te", "Sb", "Sb", "Te", "Te", "Te", "Sb", "Sb", "Te", "Te", "Te"], "cell": [[-10.7144, -8.6604, -10.3616], [-6.4286, 13.6091, -10.3616], [8.5715, -12.3719, -10.3616]], "positions": [[-2.17, -13.64, -5.8], [-2.14, -13.62, -1.85], [-2.16, -13.61, -20.69], [-2.15, -13.6, -14.07], [-2.14, -13.6, 3.69], [-4.35, -9.9, -8.48], [-4.28, -9.84, -1.93], [-4.28, -9.9, -20.72], [-4.29, -9.91, -14.03], [-4.28, -9.89, 3.7], [-6.44, -6.16, -8.37], [-6.43, -6.18, -2.0], [-6.42, -6.21, -20.74], [-6.42, -6.19, -14.05], [-6.45, -6.18, 3.66], [-6.43, -8.65, 2.01], [-6.42, -8.67, 8.36], [-6.45, -8.64, -10.37], [-6.41, -8.65, -3.7], [-6.43, -8.68, 14.01], [-8.56, -2.47, -8.37], [-8.57, -2.48, -2.02], [-8.56, -2.44, -20.74], [-8.57, -2.48, -13.97], [-8.35, -2.62, 3.68], [-8.6, -5.0, 1.87], [-8.52, -4.99, 8.44], [-8.57, -4.94, -10.34], [-8.59, -4.94, -3.69], [-8.56, -4.94, 14.05], [-10.73, 1.25, -8.38], [-10.72, 1.22, -1.98], [-10.68, 1.22, -20.73], [-10.72, 1.23, -13.98], [-10.74, 1.49, 3.7], [-2.13, -6.2, -8.35], [-2.14, -6.16, -1.95], [-2.15, -6.17, -20.73], [-2.14, -6.19, -14.05], [-2.14, -6.17, 3.69], [-2.15, -8.65, 2.0], [-2.14, -8.67, 8.38], [-2.15, -8.66, -10.37], [-2.15, -8.6, -3.63], [-2.14, -8.69, 14.03], [-4.25, -2.48, -8.38], [-4.28, -2.46, -1.99], [-4.29, -2.47, -20.74], [-4.24, -2.51, -13.99], [-4.29, -2.45, 3.66], [-4.28, -4.91, 1.99], [-4.27, -4.95, 8.4], [-4.26, -4.95, -10.36], [-4.29, -4.93, -3.68], [-4.26, -4.95, 14.05], [-6.43, 1.25, -8.36], [-6.53, 1.19, -1.87], [-6.49, 1.2, -20.72], [-6.43, 1.24, -13.98], [-6.45, 1.22, 3.66], [-6.42, -1.2, 1.88], [-6.37, -1.26, 8.42], [-6.41, -1.24, -10.34], [-6.44, -1.22, -3.67], [-6.42, -1.24, 14.05], [-8.56, 2.44, 1.88], [-8.57, 2.53, 8.43], [-8.57, 2.49, -10.34], [-8.57, 2.47, -3.65], [-8.56, 2.49, 14.04], [2.15, -8.65, 1.96], [2.13, -8.69, 8.35], [2.13, -8.67, -10.34], [2.13, -8.65, -3.68], [2.13, -8.66, 14.08], [0.02, -2.47, -8.39], [0.01, -2.44, -2.03], [-0.01, -2.44, -20.7], [0.01, -2.51, -14.07], [0.01, -2.47, 3.68], [-0.01, -4.91, 1.99], [0.0, -4.96, 8.41], [0.02, -4.96, -10.34], [0.0, -4.94, -3.68], [0.01, -4.93, 14.03], [-2.15, 1.23, -8.38], [-2.17, 1.27, -2.01], [-2.13, 1.26, -20.72], [-2.15, 1.23, -14.07], [-2.13, 1.25, 3.69], [-2.15, -1.22, 1.97], [-2.1, -1.25, 8.28], [-2.13, -1.24, -10.38], [-2.16, -1.22, -3.7], [-2.14, -1.24, 14.04], [-4.31, 2.47, 2.02], [-4.27, 2.47, 8.37], [-4.29, 2.48, -10.37], [-4.31, 2.47, -3.67], [-4.27, 2.47, 13.99], [-6.45, 6.19, 1.99], [-6.42, 6.19, 8.37], [-6.44, 6.2, -10.37], [-6.45, 6.18, -3.69], [-6.43, 6.2, 14.01], [6.46, -8.72, 1.86], [6.39, -8.69, 8.44], [6.41, -8.65, -10.35], [6.44, -8.65, -3.68], [6.44, -8.66, 14.05], [4.26, -4.89, 1.9], [4.25, -4.96, 8.44], [4.28, -4.95, -10.34], [4.29, -4.93, -3.67], [4.28, -4.94, 14.05], [2.12, -1.21, 1.95], [2.13, -1.26, 8.3], [2.15, -1.24, -10.39], [2.14, -1.22, -3.69], [2.13, -1.24, 14.04], [0.0, 2.49, 1.96], [0.01, 2.58, 8.49], [0.0, 2.44, -10.39], [-0.02, 2.5, -3.68], [0.0, 2.47, 14.0], [0.0, -0.01, 12.35], [0.0, -0.03, 18.7], [0.0, 0.02, 0.0], [0.02, 0.0, 6.65], [0.0, 0.01, 24.4], [-2.15, 6.19, 2.03], [-2.14, 6.18, 8.36], [-2.13, 6.18, -10.39], [-2.18, 6.17, -3.63], [-2.4, 6.01, 14.05], [-4.28, 9.9, 1.94], [-4.2, 9.85, 8.49], [-4.31, 9.91, -10.36], [-4.28, 9.86, -3.69], [-4.3, 9.9, 14.01]]}}, "notes_on_the_results": {"doubts": ["At 7.57 eV an atom ends 0.86 bonds from its own site, close to where that site would count as empty or not, so the threshold for a vacancy may rest on our choice of that limit."]}, "run_times": ["r²SCAN+rVV10 relaxation of the crystal's own cell in VASP (5 atoms): 5,179 s on 16 vCPUs (AMD EPYC).", "r²SCAN relaxation in VASP (140 atoms): 598 s on 32 vCPUs (AMD EPYC).", "a leg of a r²SCAN trajectory in VASP, 10 runs (140 atoms): 997 to 3,720 s each on 32 vCPUs (AMD EPYC, Intel Xeon).", "r²SCAN relaxation after a trajectory, in VASP, 3 runs (140 atoms): 558 to 707 s each on 32 vCPUs (AMD EPYC, Intel Xeon).", "single points in VASP (r²SCAN, PBEsol, RPBE), 3 runs (140 atoms): 188 to 346 s each on 32 vCPUs (AMD EPYC).", "single point in VASP (r²SCAN), 4 runs (140 atoms): 410 to 609 s each on 32 vCPUs (AMD EPYC, Intel Xeon).", "single points in VASP (r²SCAN, HSE06), 3 runs (140 atoms): 2,834 to 4,995 s each on 32 vCPUs (AMD EPYC).", "r²SCAN single point in VASP, with Bader's charges by critic2 (140 atoms): 302 s on 32 vCPUs (Intel Xeon)."]}